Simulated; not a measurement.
{"material": "amorphous Si₉₅Zr₅ oxynitride with 59% N", "nominal_atomic_percent": {"N": 35.81, "O": 24.89, "Si": 37.34, "Zr": 1.97}, "how_its_cells_were_made": "The learned potential PET-MAD-S 1.6 cooled 6 melts of about 100 atoms (starting temperature 3600 to 4300 K) at 79 to 94 K/ps, with its pressure corrected to DFT's, to 45% of their starting temperature, and then to 300 K in a few ps. VASP, in r²SCAN+rVV10 without spin, then relaxed each glass's atoms and volume at 0 K. Springs kept the hot anions from pairing. So fast a quench leaves more disorder than a real glass has, and the composition may really crystallise or unmix.", "cell": "Number 4 of 6. One cell's values scatter about the glass's.", "atoms_in_the_cell": {"N": 36, "O": 24, "Si": 37, "Zr": 2}, "structure": {"method": "A learned potential's quench, last relaxed in r²SCAN+rVV10 by our DFT code.", "cubic_cell_side_angstrom": 10.574, "positions_angstrom": {"N": [[7.99, 6.2, 9.57], [1.46, 6.46, 7.61], [4.6, 6.86, 3.47], [6.7, 1.3, 7.38], [9.37, 1.12, 2.58], [3.64, 7.42, 1.01], [6.52, 0.76, 10.14], [6.58, 0.35, 3.97], [5.52, 5.71, 9.62], [4.74, 9.73, 8.33], [6.52, 6.08, 1.56], [1.51, 0.43, 2.56], [8.82, 2.74, 0.29], [8.74, 7.75, 1.14], [10.55, 7.45, 9.71], [4.53, 2.07, 8.58], [3.37, 1.95, 0.88], [9.8, 9.2, 3.36], [2.68, 9.0, 6.9], [3.95, 4.74, 1.39], [0.08, 5.01, 5.57], [9.63, 6.49, 3.42], [3.54, 0.8, 4.53], [5.29, 8.92, 5.41], [0.34, 2.26, 5.04], [10.15, 4.73, 8.69], [5.8, 3.39, 0.49], [5.17, 2.63, 5.56], [3.65, 4.61, 4.85], [7.22, 7.89, 3.58], [9.96, 3.87, 2.95], [6.41, 5.07, 4.32], [6.46, 4.47, 7.11], [4.96, 2.73, 3.16], [1.7, 3.58, 7.03], [0.02, 7.84, 5.75]], "O": [[6.44, 8.4, 10.48], [8.42, 3.59, 5.3], [1.49, 5.8, 2.18], [0.65, 2.41, 1.08], [10.04, 2.2, 8.36], [0.06, 9.7, 0.84], [9.6, 10.43, 5.92], [7.59, 10.02, 1.64], [1.16, 10.18, 4.97], [2.43, 7.03, 5.16], [5.15, 9.26, 2.59], [2.56, 8.32, 9.34], [2.73, 8.82, 3.31], [8.62, 9.53, 9.78], [8.31, 6.21, 5.89], [7.09, 1.98, 1.96], [1.29, 0.96, 7.19], [2.17, 5.86, 10.15], [2.21, 2.98, 3.12], [4.65, 7.28, 7.59], [9.94, 5.35, 0.77], [1.88, 2.62, 9.4], [2.63, 0.28, 9.47], [7.62, 3.61, 9.05]], "Si": [[3.59, 6.19, 4.57], [0.3, 0.87, 5.89], [2.45, 10.34, 3.81], [3.98, 8.16, 2.48], [1.54, 7.02, 9.22], [0.71, 4.92, 7.23], [10.27, 9.28, 4.97], [10.44, 5.4, 2.32], [1.96, 1.95, 1.91], [9.76, 2.6, 1.75], [6.87, 5.07, 8.72], [5.7, 0.75, 8.56], [4.46, 3.07, 1.56], [9.68, 5.94, 9.82], [7.28, 9.91, 0.06], [5.47, 5.04, 0.62], [1.08, 2.38, 8.03], [8.79, 7.88, 2.85], [5.15, 1.38, 4.3], [7.42, 4.84, 5.71], [6.09, 9.23, 4.02], [2.76, 5.93, 1.12], [9.72, 8.65, 0.03], [9.96, 3.6, 4.7], [5.14, 3.9, 4.38], [3.24, 1.83, 9.71], [9.24, 3.29, 9.26], [7.1, 2.3, 0.36], [6.28, 6.44, 3.26], [7.68, 0.71, 2.69], [2.98, 9.7, 8.44], [7.38, 7.01, 0.4], [10.49, 10.42, 2.3], [1.65, 7.68, 6.43], [4.54, 8.72, 6.8], [9.78, 6.41, 5.16], [5.8, 2.68, 7.18]], "Zr": [[4.66, 7.6, 9.58], [2.56, 2.81, 5.09]]}}, "density": {"method": "The volume that VASP's r²SCAN+rVV10 gave after the learned potential's quench.", "known_error": "It was 4% from the measured density (root mean square) in 45 oxide glasses and dense films.", "g_per_cm3": 2.96}, "thermal_conductivity": {"method": "Calculated by the harmonic theory of Allen and Feldman, in r²SCAN+rVV10 without spin, by our plane-wave PAW DFT code. That relaxed the cell's atoms again at its volume, to 0.003 eV/Å, and found its force constants by perturbation theory, at 500 eV and Γ. They were interpolated to 4×4×4 wavevectors, with the long-ranged forces of the Born charges. A mode's diffusivity sums its couplings to the others by the heat flux, and we gave that sum's delta function a Gaussian's standard deviation of 1.7 meV, which is four spacings of the lower half of the modes. The modes have Bose–Einstein statistics, and the structure is frozen at every temperature. Anharmonicity, the long free paths of sound waves, any electrons' heat and a film's interfaces are left out.", "known_error": "It usually reads low, and it failed its check on films. For about 55 bulk oxide glasses at room temperature, it gave a median 0.8 of the measured value, and 0.65 to 1.1 for eight in ten. About a quarter of those were measured as diffusivities, which we multiplied by our own heat capacities. For 19 oxide and nitride films the median was 0.8 too, but that range was 0.5 to 1.6, and it predicted the changes between one laboratory's films no better than assuming none. In–Zn and In–Ga–Zn oxides read 0.45 to 0.75, and no oxide of Hf or Zr could be checked. Other temperatures are nearly unchecked, and the cold values can be much lower still, as Si₃N₄'s was at 100 K.", "cautions": ["Some of these results are doubtful; see the notes after them."], "at_300_k_w_per_m_k": 1.15, "along_x_y_and_z_at_300_k_w_per_m_k": [1.1, 1.21, 1.12], "by_temperature_w_per_m_k": {"100 K": 0.437, "150 K": 0.692, "200 K": 0.888, "250 K": 1.03, "300 K": 1.15, "400 K": 1.3, "500 K": 1.39, "600 K": 1.45}, "notes_on_the_results": {"cautions": ["In this cell, halving or doubling the Gaussian changes the value at 100 K by 14%."]}}, "dielectric_response": {"method": "Perturbation theory in r²SCAN+rVV10 by our DFT code, on a shifted 2×2×2 mesh, with the ions' part from the harmonic modes at Γ. One soft mode can dominate that part in a cell.", "known_error": "These weren't themselves checked against measurements. In 356 oxide cells both constants were a median 2% above those of a method in VASP, whose static constant erred by about 25% against measured oxides. That one was 1.6 to 1.8 times too high for five of nine films with much La or Zr, and only 0.4 to 0.6 of the four highest measured constants, those of Nb₂O₅, SrTa₂O₆, LaLuO₃ and a bismuth borate.", "electronic_dielectric_constant": 3.5, "static_dielectric_constant": 7.45, "mean_born_charges_e": {"N": -2.31, "O": -1.93, "Si": 3.25, "Zr": 4.47}}, "run_times": ["r²SCAN+rVV10 relaxation, perturbation theory with a field and Allen–Feldman sums in our DFT code (99 atoms): 243 s on 16 vCPUs (AMD EPYC)."]}